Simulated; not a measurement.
{"formula": "Cs2AuICl6", "space_group": "I4/mmm", "property": "spin–orbit splittings at the band edges", "method": {"name": "r²SCAN with spin–orbit coupling", "program": "dft", "known_error": "In our tests on 11 semiconductors with no atom heavier than tellurium, r²SCAN's split-off energies were typically 5% under the measured ones (in Carrier and Wei, arXiv:cond-mat/0403409), while its gaps are usually too narrow, and its spin splittings have had only one test against measurement (Sakano et al., arXiv:1205.3005)."}, "notes": ["The bands, and so the gap, were made self-consistent with spin–orbit coupling, with no atom moved.", "The crystal has an inversion, which with time reversal keeps every level twofold, so no band's spins are split.", "Coordinates of k are in the reciprocal axes of the conventional cell.", "The remaining notes are on the crystal's structure and ground state.", "The ground state's two gaps alone don't show whether spin–orbit coupling has inverted the bands.", "With spin–orbit coupling a gap in r²SCAN+rVV10 is usually too narrow, unless the bands are inverted, so it needn't be nearer the real one than the gap without."], "caution": "Some of these results are doubtful; see the notes after them.", "structure": {"cell": {"a": 7.567, "c": 11.327}, "sites": [["Cs", "4d", 0, 0.5, 0.25], ["Au", "2a", 0, 0, 0], ["I", "2b", 0, 0, 0.5], ["Cl", "4e", 0, 0, 0.2052], ["Cl", "8h", 0.2578, 0.2578, 0]], "relaxed_in": "r²SCAN+rVV10", "starting_structure": "a calculated one from the Alexandria database"}, "values": {"r²SCAN_gap_without_the_coupling_eV": 0.44, "r²SCAN_gap_with_the_coupling_eV": 0.22, "valence_top_at": "near k = (0, 0, 0.67)", "conduction_bottom_at": "Γ", "valence_spin_splitting_meV": 0, "valence_spin_splitting_coefficient_α_eV_Å": 0, "conduction_spin_splitting_meV": 0, "conduction_spin_splitting_coefficient_α_eV_Å": 0}, "ground_state": {"method": "r²SCAN+rVV10", "program": "dft", "energy_above_hull_meV_per_atom": 72, "magnetic_order": "none"}, "notes_on_the_results": {"notes": ["In so narrow a gap the coupling may have inverted the bands, which this calculation doesn't check.", "Without the coupling, neither edge is a threefold level that lies clear of the other bands, so no split-off energy is given.", "The remaining notes are on the crystal's structure and ground state.", "In r²SCAN+rVV10, a gap as narrow as this crystal's is often half the real one, or less."]}, "run_times": {"this_property": ["r²SCAN single point, 2 runs (10 atoms): 6 s (3×3×3 k-mesh) and 8 s (5×5×5 k-mesh) on 4 vCPUs (Intel Xeon).", "r²SCAN single point with band energies, 3 runs (10 atoms, 75 k-points): from 13 s (bands at 24 k-points) to 31 s (bands at 60 k-points) on 4 vCPUs (Intel Xeon), summing to 60 s.", "r²SCAN+SOC single point with band energies (10 atoms, 75 k-points, with a search for the band edges over many further k-points): 12 s on 16 vCPUs (Intel Xeon).", "Together these used 8.1 vCPU-minutes."]}}